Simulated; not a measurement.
{"formula": "Sr2MgWO6", "space_group": "Fm-3m", "property": "large polarons", "method": {"name": "r²SCAN, by Fröhlich's model and Feynman's solution of it, from the band masses, the Born charges and the vibrations at Γ", "program": "dft", "known_error": "In our tests on six simple semiconductors and halides, the electrons' coupling lay within 20% of the value that follows from measurements in five (listed by Devreese, arXiv:cond-mat/0004497) and was half of it in CuCl (whose measured phonon we took from memory), and holes, edges of d or f bands and compounds of Pb, Bi or Po weren't tested."}, "notes": ["Spin–orbit coupling is left out. Where an edge is made of the levels of W, other than s levels, it can change that carrier's mass severalfold, and the other values change with the mass.", "Masses are in electron masses, at the polar phonons' energy from each band edge, and α is the Fröhlich coupling. The model leaves out short-range forces, which can trap a carrier whatever its α.", "The remaining notes are on the crystal's structure and ground state.", "A real form can lie above another if it is made at high pressure or temperature. DFT can also misrank two forms, as r²SCAN puts rutile above anatase, and hcp Co above bcc.", "In a wide-gap oxide of Ti, V, Nb, Ta, Mo or W, the gap in r²SCAN is typically 0 to 15% below the measured edge of absorption, by our tests."], "caution": "Some of these results are doubtful; see the notes after them.", "values": {"electron_frohlich_coupling": null, "electron_polaron_binding_meV": null, "electron_polaron_mass_m_e": null, "hole_frohlich_coupling": null, "hole_polaron_binding_meV": null, "hole_polaron_mass_m_e": null, "mean_longitudinal_polar_phonon_meV": null}, "structure": {"cell": {"a": 7.911}, "sites": [["Sr", "8c", 0.25, 0.25, 0.25], ["Mg", "4a", 0, 0, 0], ["W", "4b", 0.5, 0.5, 0.5], ["O", "24e", 0.2581, 0, 0]], "relaxed_in": "r²SCAN", "starting_structure": "a calculated one from the Materials Project"}, "ground_state": {"method": "r²SCAN", "program": "dft", "energy_above_hull_meV_per_atom": 6, "magnetic_order": "none"}, "notes_on_the_results": {"notes": ["A vibration at Γ is imaginary, at 113i cm⁻¹, so the crystal would distort. That vibration's kinetic energy is 100% O.", "ε∞ is 4.06. What follows is for the undistorted crystal, and leaves out any vibration that stays imaginary with the long wave's own field. By the others, 1/ε∞ − 1/ε₀, as a mean over directions, is 0.210. The longitudinal polar modes that screen most lie between 19 and 97 meV. One mean stands for them only roughly. Of all this, only ε∞ counts as a value.", "Electrons, at X: the conductivity mass is 1.2, and α uses ⟨√m⟩² = 1.5. Summed over the polar modes, α is 3.85, and with a mean phonon of 63 meV the length √(ħ/2mω) is 6.5 Å. The polaron is bound by 255 meV, and its mass is 4.4. With the band's anisotropy, the coupling is taken to add to the polaron's mass as α = 4.85 would in a round band. By direction and band, the masses run from about 0.81 to 7.2 or more, so one mass stands for them only roughly. None of these numbers for the electrons counts as a value, since the crystal would distort.", "Holes, at Γ: the conductivity mass is 1.9, and α uses ⟨√m⟩² = 1.9, over 3 bands. Summed over the polar modes, α is 4.38, and with a mean phonon of 63 meV the length √(ħ/2mω) is 5.7 Å. The polaron is bound by 294 meV, and its mass is 6.2. The bands' mixing, which is left out, would make the polaron heavier. By direction and band, the masses run from about 0.97 to 11 or more, so one mass stands for them only roughly. So heavy a carrier, with so short a length, may really be a small polaron, which this model doesn't describe. None of these numbers for the holes counts as a value, since the crystal would distort.", "The remaining notes are on the crystal's structure and ground state.", "The crystal lies 6 meV per atom above another structure of this formula, one from the Materials Project in space group I4/m."]}, "run_times": {"this_property": ["r²SCAN DFPT Γ-point phonons, permittivity and Born charges with their ground state (10 atoms, 4×4×4 k-mesh, further k-points of its own for the field's response): 32 s on 4 vCPUs (AMD EPYC).", "r²SCAN single point with band energies, 2 runs (10 atoms, 4×4×4 k-mesh): 8 s (bands at 49 k-points) and 9 s (bands at 56 k-points) on 4 vCPUs (AMD EPYC).", "Together these used 3.3 vCPU-minutes."]}}